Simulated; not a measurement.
{"property": "how strain changes a hop's barrier", "host": "4H-SiC", "formula": "SiC", "defect": "S on a site of Si paired with a vacancy of Si", "symbol": "S_Si–v_Si", "method": "Plane-wave PAW DFT, in a supercell of 160 sites with one k-point away from Γ, Gaussian smearing of 0.01 eV and no symmetry, at 0 K and without vibrations, dispersion or spin–orbit coupling. The starts are the lowest form and the highest saddle of the lowest path for long-range travel that a search with elastic bands had found in r²SCAN, without strain and with an older build. That path keeps the vacancy within 4.4 Å of the guest. r²SCAN relaxed the atoms to 0.005 eV/Å without strain, and to 0.01 at each strain of the series. The saddle, to twice those forces, came from a minimum-mode search that tested its curvature and order once but not its ends, and was mostly followed by relaxations across that mode and our own Newton steps along it. HSE06, PBEsol and DD-r²SCAN each moved the atoms again, without strain. Each method has its own lattice and elastic constants, and its cutoff's middle is 450 eV in r²SCAN, 390 eV in HSE06, 390 eV in PBEsol and 450 eV in DD-r²SCAN. DD-r²SCAN is a dielectric-dependent global hybrid on r²SCAN, whose 15.1% of exact exchange is the inverse of r²SCAN's optical permittivity. Each relaxed cell was searched for lower electronic states, with an open shell's net spin held. A strained one starts from the unstrained structure and magnetic order, so another form may come lower under strain. Dipoles come from the stress less the perfect supercell's, averaged over the defect's own symmetry. Charged formation energies have Kumagai and Oba's correction, with r²SCAN's static permittivity and its slope in the strain. Their dipoles take the band edge's own slope, in place of the program's estimated offset. A barrier is a plain difference of energies.", "known_error": "This kind missed its check against measurements. The main methods missed five measured migration volumes, all small, by 93% of their mean size on average. Only one was in a host with a gap, germanium, where r²SCAN has the right sign but over twice the size. No saddle's anisotropy was checked. A migration volume can depend on the supercell's size, mostly in oxides and Ge. In r²SCAN a larger supercell changed 13 of 77 migration volumes by over 10% and 0.5 Å³, with a median of 19% among those. Ten of them were among the 32 in oxides, and two among the five in Ge.", "definitions": "Strain and stress are positive in tension. The conventional cell's a lies along x and its b in the plane of x and y, and tensors are listed as xx, yy, zz, yz, xz and xy. The elastic dipole is minus the formation energy's slope in the strain, with the atoms' chemical potentials fixed. The relaxation volume is that energy's slope in the pressure, where 1 Å³ is 6.24 meV/GPa. It's the crystal's change of volume at a fixed number of sites. An atom's listed neighbours are only its nearest, and may leave out bonds that are over about a tenth longer. So these volumes and the series leave out the new site that a vacancy's atom may take elsewhere, which its formation volume and enthalpy would include. A charged defect's values depend on where its electrons go, and have the Fermi level tied to the valence band's top unless they name the conduction band. Where a strain splits either edge, dipoles and slopes take its mean. The barrier is the saddle's energy over the lowest form's, which needn't lie beside it, and leaves out the defect's formation. The migration dipole is the saddle's less the mean over the lowest form's orientations, and a positive migration volume means that pressure raises the barrier. Under biaxial strain the crystal is a film on the named plane with a free face, and under uniaxial stress a bar along the named direction with free sides, both by linear elasticity. Slopes are for the printed orientation under each equivalent plane or direction. The series takes at each sign the one that lowers the energy most, as if the defect could turn, and does so for the form and the saddle separately, so it gives the easiest copy of this hop, which needn't be enough for long-range travel. The barrier's slopes hold only while a strain splits the lowest form's orientations by less than kT.", "notes": ["Another form lay within 0.15 eV of the lowest, and could fall below it under strain.", "Another path's top lay within 0.15 eV of this saddle, and could come lower under strain.", "This charge needn't be the stable one at a given Fermi level.", "Without strain, one such path runs only within one plane, or any equivalent one, and the search found none as low that spreads further.", "All the methods share a supercell and k-point that needn't have the host's symmetry. Where an unpaired electron has nearly equal orbitals to choose from, that can pick one or turn the dipole.", "PBEsol has no value for the saddle, since its spin was shared out differently.", "In r²SCAN the search for lower electronic states lowered the saddle by 0.02 eV, and the values are for that lower state.", "At a biaxial strain of -2% in r²SCAN, the saddle may have changed its form, as an atom moved 0.23 Å and its energy is 34 meV lower than the stresses account for."], "host_crystal": {"space_group": "P6_3mc", "a_b_c_Å": {"r²SCAN": [3.078, 3.078, 10.077], "HSE06": [3.073, 3.073, 10.056], "PBEsol": [3.078, 3.078, 10.075], "DD-r²SCAN": [3.069, 3.069, 10.048]}, "volume_per_atom_Å3": {"r²SCAN": 10.33, "HSE06": 10.28, "PBEsol": 10.33, "DD-r²SCAN": 10.25}, "bulk_modulus_GPa": {"r²SCAN": 227, "HSE06": 233, "PBEsol": 222, "DD-r²SCAN": 235}, "elastic_constants_in_r²SCAN_GPa": {"C11": 524, "C12": 108, "C13": 51, "C33": 573, "C44": 172, "C66": 208}, "band_gap_eV": {"r²SCAN": 2.61, "HSE06": 3.15, "PBEsol": 2.12, "DD-r²SCAN": 3.51}, "gap_under_pressure_meV_per_GPa": {"r²SCAN": 2.2, "HSE06": 2.4, "PBEsol": 1.1, "DD-r²SCAN": 3.0}}, "lowest_form": {"charge": 1, "net_spin_μB": 1, "structure_in_r²SCAN": {"point_group_within_0.04_Å": "m", "in_words": "One S has 3 C at 1.81 to 1.83 Å, and lies on a site of Si, which in the perfect crystal has 4 neighbours at a mean 1.89 Å. One C has 3 C at 1.57 to 1.58 Å, and lies 0.45 Å from a site of Si, which in the perfect crystal has 4 neighbours at a mean 1.89 Å. A site of C, which in the perfect crystal has 4 neighbours at a mean 1.89 Å, is empty, with 2 Si at 1.79 Å, 1 S at 1.95 Å and 1 C at 2.34 Å from its middle. The largest moments, in μB, are 0.48 on C.", "nearest_atoms_Å": ["C 0.00 1.47 1.18", "S 0.00 -0.73 -1.56", "C 1.35 1.90 0.48", "C 0.00 1.13 2.72", "C -1.35 1.90 0.48", "Si -1.36 -1.68 1.08", "Si 1.35 -1.67 1.09", "C 1.47 0.13 -2.17", "C -1.47 0.13 -2.17", "C 0.00 -2.46 -2.17"]}, "Bader_charges_and_volumes_in_r²SCAN": "S +0.27 e and 14.2 Å³; C -0.07 e and 9.1 Å³; the perfect host's C -2.89 e and 16.4 Å³; the perfect host's Si +2.89 e and 4.2 Å³", "elastic_dipole_eV": {"r²SCAN": [-30.9, -2.6, -3.8, 4.1, 0.0, 0.0], "HSE06": [-32.5, -3.8, -4.7, 4.2, 0.0, 0.0], "PBEsol": [-30.1, -4.1, -5.3, 4.0, 0.0, 0.0], "DD-r²SCAN": [-32.4, -3.2, -4.0, 4.2, 0.0, 0.0]}, "relaxation_volume_Å3": {"r²SCAN": -8.7, "HSE06": -9.4, "PBEsol": -9.5, "DD-r²SCAN": -9.0}, "relaxation_volume_with_the_Fermi_level_at_the_conduction_band_Å3": {"r²SCAN": -8.4, "HSE06": -9.0, "PBEsol": -9.3, "DD-r²SCAN": -8.5}}, "saddle": {"charge": 1, "net_spin_μB": 1, "structure_in_r²SCAN": {"point_group_within_0.04_Å": "1", "in_words": "One S has 1 C at 1.89 Å and 2 Si at 2.08 to 2.13 Å, and lies 0.32 Å from a site of C, which in the perfect crystal has 4 neighbours at a mean 1.89 Å. One C has 3 C at 1.62 to 1.63 Å and 1 S at 1.89 Å, and lies 0.27 Å from a site of Si, which in the perfect crystal has 4 neighbours at a mean 1.89 Å. One Si lies between the sites, with 1 S at 2.08 Å, 4 C at 2.11 to 2.15 Å and 2 Si at 2.35 to 2.37 Å. A site of Si, which in the perfect crystal has 4 neighbours at a mean 1.89 Å, is empty, with 3 C at 1.94 to 2.06 Å and 1 S at 2.10 Å from its middle. A site of Si, which in the perfect crystal has 4 neighbours at a mean 1.89 Å, is empty, with 2 C at 1.93 to 1.94 Å, 1 S at 2.02 Å and 1 C at 2.09 Å from its middle. The largest moments, in μB, are 0.57 on C, -0.56 on C, 0.14 on C and 0.14 on C.", "nearest_atoms_Å": ["Si -0.02 -0.86 1.05", "C -0.01 0.63 -2.13", "S 0.05 0.76 -0.25", "C 1.35 -0.17 -2.49", "C -1.37 -0.17 -2.48", "C -0.01 2.23 -2.49", "C 1.39 -2.10 0.08", "C -1.42 -0.33 2.60", "C 1.39 -0.33 2.59", "C -1.42 -2.11 0.08", "C -3.22 0.72 -0.04", "C 3.22 0.74 -0.04", "Si -0.01 2.66 0.71", "Si -0.01 -3.17 0.66", "Si -0.01 -1.23 3.40"]}, "Bader_charges_and_volumes_in_r²SCAN": "S -1.10 e and 19.5 Å³; C +0.02 e and 7.0 Å³; Si +2.52 e and 5.5 Å³", "elastic_dipole_eV": {"r²SCAN": [-18.8, 10.4, 4.2, -6.8, 0.0, 1.0], "HSE06": [-19.2, 10.3, 2.8, -7.1, -0.8, 0.8], "DD-r²SCAN": [-18.9, 11.5, 3.2, -6.9, 0.0, 0.0]}, "relaxation_volume_Å3": {"r²SCAN": -1.0, "HSE06": -1.4, "DD-r²SCAN": -0.9}, "relaxation_volume_with_the_Fermi_level_at_the_conduction_band_Å3": {"r²SCAN": -0.6, "HSE06": -1.0, "DD-r²SCAN": -0.5}}, "hop": {"largest_moves_between_its_ends": "Si by (-3.3, 0.0, 0.0) Å", "barrier_eV": {"r²SCAN": 5.76, "HSE06": 6.31, "DD-r²SCAN": 6.06}, "migration_dipole_eV": {"r²SCAN": [-2.1, 27.1, 8.0, -6.8, 0.0, 1.0], "HSE06": [-1.1, 28.4, 7.5, -7.1, -0.8, 0.8], "DD-r²SCAN": [-1.1, 29.3, 7.2, -6.9, 0.0, 0.0]}, "migration_volume_Å3": {"r²SCAN": 7.8, "HSE06": 8.0, "DD-r²SCAN": 8.0}, "slopes_of_the_barrier": {"meV_per_%_of_biaxial_strain": {"(0 0 1)": {"r²SCAN": -237, "HSE06": -258, "DD-r²SCAN": -269}}, "meV_per_%_of_strain_under_uniaxial_stress": {"[1 0 0]": {"r²SCAN": 80, "HSE06": 76, "DD-r²SCAN": 75}, "[1 1 0]": {"r²SCAN": -193, "HSE06": -199, "DD-r²SCAN": -198}, "[0 1 0]": {"r²SCAN": -172, "HSE06": -183, "DD-r²SCAN": -198}}}, "classical_rates_with_an_assumed_prefactor_of_1e13_per_s": {"at_400_°C": {"log10_of_hops_per_s": {"r²SCAN": -30.1, "HSE06": -34.2, "DD-r²SCAN": -32.4}, "factor_at_1_GPa_of_pressure": {"r²SCAN": 0.43, "HSE06": 0.42, "DD-r²SCAN": 0.42}, "range_of_the_methods_in_decades": 4.1}, "at_1000_°C": {"log10_of_hops_per_s": {"r²SCAN": -9.8, "HSE06": -12.0, "DD-r²SCAN": -11.0}, "factor_at_1_GPa_of_pressure": {"r²SCAN": 0.64, "HSE06": 0.64, "DD-r²SCAN": 0.63}, "range_of_the_methods_in_decades": 2.2}}}, "agreement_of_the_methods": "Each of the defect's volumes and slopes has 3 to 4 methods. Of the 9 that aren't close to zero, they agree on every sign, and their range is a median 10% of the largest size.", "series_in_r²SCAN": {"hydrostatic_pressure": {"volume_change_%": [-1.5, 0.0, 1.5], "pressure_GPa": [3.51, 0.0, -3.3], "lowest_form": {"mean_distance_from_S_to_its_3_nearest_C_Å": [1.808, 1.817, 1.827]}, "saddle": {"mean_distance_from_S_to_its_1_nearest_C_Å": [1.875, 1.887, 1.898], "mean_distance_from_an_empty_site_of_Si_to_its_neighbours_less_any_that_has_left_its_site_Å": [1.982, 2.002, 2.021]}, "barrier_eV": [5.924, 5.76, 5.594]}, "biaxial_strain_on_(0 0 1)": {"strain_%": [-2.0, -1.0, 0.0, 1.0, 2.0], "stress_GPa": [-13.58, -6.51, 0.0, 5.98, 11.45], "volume_change_per_unit_strain": 1.82, "lowest_form": {"mean_distance_from_S_to_its_3_nearest_C_Å": [1.784, 1.8, 1.817, 1.835, 1.854]}, "saddle": {"mean_distance_from_S_to_its_1_nearest_C_Å": [1.918, 1.902, 1.887, 1.875, 1.867], "mean_distance_from_an_empty_site_of_Si_to_its_neighbours_less_any_that_has_left_its_site_Å": [1.954, 1.978, 2.002, 2.029, 2.058]}, "barrier_eV": [6.127, 5.984, 5.76, 5.512, 5.247]}, "uniaxial_stress_along_[1 0 0]_unless_another_is_named": {"strain_%": [-1.0, 0.0, 1.0], "stress_GPa": [-5.12, 0.0, 4.86], "volume_change_per_unit_strain": 0.73, "lowest_form": {"direction": ["[1 0 0]", null, "[1 1 0]"], "mean_distance_from_S_to_its_3_nearest_C_Å": [1.811, 1.817, 1.824]}, "saddle": {"direction": ["[1 0 0]", null, "[1 1 0]"], "mean_distance_from_S_to_its_1_nearest_C_Å": [1.891, 1.887, 1.884], "mean_distance_from_an_empty_site_of_Si_to_its_neighbours_less_any_that_has_left_its_site_Å": [1.99, 2.002, 2.012]}, "barrier_eV": [5.843, 5.76, 5.647]}}, "run_times": ["r²SCAN relaxation and search for lower states of the perfect supercell, in the DFT code (160 atoms): 68 s on 8 vCPUs (AMD EPYC).", "r²SCAN relaxation and search for lower states, in the DFT code (159 atoms): 197 s on 8 vCPUs (AMD EPYC).", "r²SCAN relaxations and searches for lower states under strain of the perfect supercell, in the DFT code, 4 runs (160 atoms): 89 to 167 s each on 8 vCPUs (AMD EPYC).", "r²SCAN relaxations and searches for lower states under strain, in the DFT code (159 atoms): 879 s on 8 vCPUs (AMD EPYC).", "r²SCAN saddle search and search for lower states, in the DFT code (159 atoms): 1,980 s on 8 vCPUs (Intel Xeon).", "r²SCAN saddle searches and searches for lower states under strain, in the DFT code (159 atoms): 6,305 s on 8 vCPUs (Intel Xeon).", "HSE06 relaxation and search for lower states of the perfect supercell, in the DFT code (160 atoms): 23 s on one H100.", "HSE06 relaxation and search for lower states, in the DFT code (159 atoms): 1,485 s on 8 vCPUs (Intel Xeon).", "HSE06 saddle search and search for lower states, in the DFT code (159 atoms): 15,004 s on 8 vCPUs (Intel Xeon).", "PBEsol relaxation and search for lower states of the perfect supercell, in the DFT code (160 atoms): 33 s on 8 vCPUs (AMD EPYC).", "PBEsol relaxation and search for lower states, in the DFT code (159 atoms): 56 s on 8 vCPUs (AMD EPYC).", "PBEsol saddle search and search for lower states, in the DFT code (159 atoms): 283 s on 8 vCPUs (AMD EPYC).", "DD-r²SCAN relaxation and search for lower states of the perfect supercell, in the DFT code (160 atoms): 25 s on one H200.", "DD-r²SCAN relaxation and search for lower states, in the DFT code (159 atoms): 668 s on 8 vCPUs (Intel Xeon).", "DD-r²SCAN saddle search and search for lower states, in the DFT code (159 atoms): 11,073 s on 8 vCPUs (AMD EPYC)."]}